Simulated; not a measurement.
{"formula": "CsIO3", "space_group": "R3m", "property": "relaxed structure and ground state", "method": {"name": "LAK", "program": "VASP 6.6.1", "in_general": "The crystal is relaxed with density functional theory in VASP, a plane-wave PAW code, using LAK, a meta-GGA functional, with spin. DFT starts from a learned potential's guess (PET-MAD or PET-OMat) where that lies near the starting structure, and from the starting structure too where the guess goes far. A few collinear magnetic orders are tried wherever a moment survives, and the relaxation keeps the starting symmetry unless such an order lowers it. All this is at 0 K, for perfectly ordered crystals, without zero-point energy, spin–orbit coupling, a Hubbard U or long-range dispersion forces. VASP gives the energies, forces and stresses, and our own optimiser moves the atoms and the cell, with the stress corrected for the finite cutoff."}, "structure": {"cell": {"a": 6.648, "c": 8.164}, "sites": [["Cs", "3a", 0, 0, 0], ["I", "3a", 0, 0, 0.4843], ["O", "9b", 0.1394, 0.8606, 0.3808]], "relaxed_in": "LAK", "starting_structure": "a calculated one from the Open Quantum Materials Database", "before_relaxation": {"space_group": "R3m", "cell": {"a": 6.53, "c": 8.004}, "sites": [["Cs", "3a", 0, 0, 0], ["I", "3a", 0, 0, 0.4803], ["O", "9b", 0.1435, 0.8565, 0.373]]}}, "values": {"volume_Å3_per_atom": 20.83, "density_g_per_cm3": 4.91, "formation_energy_eV_per_atom": -1.109, "band_gap_eV": 3.65, "least_direct_gap_eV": 3.65, "magnetic_order": "none"}, "notes_on_the_results": {"notes": ["Relaxed CsIO₃: space group R3m, 5 atoms in the primitive cell, 20.83 Å³ per atom, 4.91 g/cm³", "Neighbours: Cs has 12 O (3 at 3.23, 6 at 3.36 and 3 at 3.50 Å) [CsO₁₂ cuboctahedron]. I has 3 O at 1.81 Å [IO₃ trigonal pyramid]. O has 1 I at 1.81 Å and 4 Cs (1 at 3.23, 2 at 3.36 and 1 at 3.50 Å).", "Formation energy: −1.109 eV per atom, from bcc Cs (space group Im-3m), solid I₂ (space group Cmce) and O₂ molecules.", "Magnetism: no moments survive from a start with parallel spins.", "Band gap (LAK): 3.65 eV, direct, at the zone-boundary point k = (0, 0, 1.5). Here k is in the reciprocal axes of the conventional cell."]}, "run_times": {"this_calculation": ["VASP, LAK single point, 2 runs (5 atoms): 40 s (54 k-points, spin-polarised, light settings) and 45 s (196 k-points) on 4 vCPUs (AMD EPYC).", "The learned potential PET-OMat, finite-difference Hessian to precondition DFT's relaxation (5 atoms): 8 s on 4 vCPUs (Intel Xeon).", "VASP, LAK relaxation (5 atoms, 54 k-points, 4 steps): 1.7 min on 4 vCPUs (AMD EPYC).", "VASP, LAK single point with band energies (5 atoms, 108 k-points, bands at 86 k-points): 1.7 min on 4 vCPUs (AMD EPYC).", "Together these used 20 vCPU-minutes."]}}